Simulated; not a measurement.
{"formula": "W2MoS6", "space_group": "P3m1", "property": "orbital make-up of the electronic states", "method": {"name": "r²SCAN+rVV10, with Löwdin's projections of the states", "program": "our DFT code", "known_error": "In our tests on 61 crystals, our DFT code and VASP agreed within 0.05 eV on a centre and 1 point on a share nine times in ten, but another choice of orbitals often changes a share by 10 to 60% of itself, and typically moves a centre by 0.1 eV, or by 0.3 for an early metal's d and 0.7 for a metal's p."}, "notes": ["Our DFT code projects the states on free atoms' orbitals, made orthogonal by Löwdin's method, and our own script averages over energy, so counts and shares are approximate.", "A shell's centre is the mean energy of the middle 80% of its filled states, over all its element's atoms, and its marks are the means around their 10% and 90% points. Its count includes its share of the bonds, so a formally empty shell has one too.", "Energies are from the valence-band top, and states are counted down to −17 eV. A shell may have gaps between its marks, so its centre is a mean and needn't be a level. Weight in a distant band can pull a mark far out, and the centre too.", "The shares of the highest filled and the lowest empty state are means over any states that are degenerate with them. Those within 0.3 eV can differ, since a flatter band nearby can outweigh that state.", "The rest of the states lies in shells that aren't named, such as most elements' outer s, or in no orbital, as between the atoms. Most metals' empty p shells aren't projected on, so their neighbours' counts and shares take in part of that weight.", "These states are calculated without spin–orbit coupling, which would split W 5d."], "caution": "The crystal's structure or ground state is in some doubt; see the notes after the results.", "structure": {"cell": {"a": 3.17, "c": 19.295}, "sites": [["W", "1a", 0, 0, 0], ["W", "1b", "1/3", "2/3", 0.3237], ["Mo", "1a", 0, 0, 0.6467], ["S", "1a", 0, 0, 0.2427], ["S", "1a", 0, 0, 0.4047], ["S", "1b", "1/3", "2/3", 0.081], ["S", "1b", "1/3", "2/3", 0.566], ["S", "1b", "1/3", "2/3", 0.7274], ["S", "1b", "1/3", "2/3", 0.919]], "relaxed_in": "r²SCAN+rVV10", "starting_structure": "a calculated one from the Alexandria database"}, "values": {"filled_shells": {"W 5d": {"electrons_per_atom": 4.9, "centre_eV": null, "lower_mark_eV": null, "upper_mark_eV": -1.2}, "Mo 4d": {"electrons_per_atom": 5.1, "centre_eV": -3.77, "lower_mark_eV": null, "upper_mark_eV": -1.3}, "S 3p": {"electrons_per_atom": 4.3, "centre_eV": -4.08, "lower_mark_eV": -6.5, "upper_mark_eV": -1.9}}, "shares_within_0.3_eV_of_the_valence_band_top_percent": {"W 5d": 52, "S 3p": 34, "Mo 4d": 7, "the rest": 7}, "shares_within_0.3_eV_of_the_conduction_band_bottom_percent": {"Mo 4d": 52, "S 3p": 30, "W 5d": 11, "the rest": 7}, "shares_of_the_highest_filled_state_percent": {"W 5d": 49, "S 3p": 34, "Mo 4d": 10, "the rest": 7}, "shares_of_the_lowest_empty_state_percent": {"Mo 4d": 80, "S 3p": 13, "the rest": 7}}, "ground_state": {"method": "r²SCAN+rVV10", "program": "our DFT code", "energy_above_hull_meV_per_atom": 8, "magnetic_order": "none"}, "notes_on_the_results": {"notes": ["Part of W 5d lies far down, among the s bands, which pull its lower mark down to −9.6 eV, and can pull its centre too, which comes out at −3.89 eV, so neither is given as a value.", "Part of Mo 4d lies far down, among the s bands, which pull its lower mark down to −9.0 eV, so that isn't given as a value.", "The remaining notes are on the crystal's structure and ground state.", "At its size, the gap in r²SCAN+rVV10 is typically 20 to 40% too narrow, by our tests, and can be under half the real one."]}, "run_times": {"this_property": ["Our DFT code, r²SCAN+rVV10 single point with density of states (9 atoms, 243 k-points, 1,200-point k-mesh for the density of states): 26 s on 16 vCPUs (AMD EPYC)."]}}